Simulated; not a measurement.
{"formula": "C12H11NO7", "space_group": "P-1", "property": "Bader charges", "method": {"name": "r²SCAN+rVV10, with Bader's analysis of the density", "program": "our DFT code", "known_error": "In our tests on over 100 crystals, our DFT code's and VASP's mean charges of an element differed by 0.01 e in the median, and by about 0.3 e at most, in perchlorates, where our DFT code's match a calculation with all the electrons."}, "notes": ["Sites are numbered by element in the order of the structure's list, and are given only where an element's atoms differ by 0.05 e or more.", "A Bader charge is not an oxidation state: in a salt it's usually smaller, and in an alloy it also counts how the atoms share the space.", "Our own script averages the atoms' charges, and gives any maximum of the density on a bond between two like atoms of a non-metal or metalloid to those atoms.", "The remaining notes are on the crystal's structure and ground state.", "In a crystal of molecules, the gap in r²SCAN+rVV10 was typically 35 to 45% narrower than by G₀W₀ in our tests."], "values": {"mean_charges_e": {"C": 0.44, "H": 0.1, "O": -0.95, "N": 0.35}, "charges_of_unlike_sites_e": {"C1": -0.02, "C2": 0.01, "C3": -0.02, "C4": 0.43, "C5": 1.72, "C6": -0.01, "C7": 0.42, "C8": 0.21, "C9": 1.74, "C10": 0.01, "C11": 0.39, "C12": 0.39, "H1": 0.13, "H2": 0.11, "H3": 0.07, "H4": 0.1, "H5": 0.1, "H6": 0.09, "H7": 0.08, "H8": 0.13, "H9": 0.07, "H10": 0.07, "H11": 0.09, "O1": -1.15, "O2": -0.95, "O3": -1.16, "O4": -1.21, "O5": -0.48, "O6": -1.22, "O7": -0.51}, "mean_basin_volumes_Å3": {"C": 8.9, "H": 6.0, "O": 15.8, "N": 7.2}}, "structure": {"cell": {"a": 7.648, "b": 7.768, "c": 11.552, "alpha": 80.84, "beta": 76.67, "gamma": 62.11}, "sites": [["C", "2i", 0.0181, 0.19, 0.1373], ["C", "2i", 0.0513, 0.6909, 0.0613], ["C", "2i", 0.0691, 0.1699, 0.0142], ["C", "2i", 0.0795, 0.9473, 0.324], ["C", "2i", 0.143, 0.9933, 0.6395], ["C", "2i", 0.1555, 0.6487, 0.8154], ["C", "2i", 0.1538, 0.0397, 0.214], ["C", "2i", 0.222, 0.5321, 0.0119], ["C", "2i", 0.2222, 0.7432, 0.3635], ["C", "2i", 0.277, 0.509, 0.8901], ["C", "2i", 0.2495, 0.4689, 0.4906], ["C", "2i", 0.4034, 0.0474, 0.6769], ["H", "2i", 0.0123, 0.703, 0.1566], ["H", "2i", 0.1946, 0.6313, 0.7203], ["H", "2i", 0.1462, 0.4269, 0.5551], ["H", "2i", 0.2046, 0.046, 0.9774], ["H", "2i", 0.3059, 0.9499, 0.1691], ["H", "2i", 0.3551, 0.4822, 0.5333], ["H", "2i", 0.3314, 0.3651, 0.4213], ["H", "2i", 0.4116, 0.3847, 0.8539], ["H", "2i", 0.4125, 0.143, 0.7316], ["H", "2i", 0.4519, 0.08, 0.5834], ["H", "2i", 0.4931, 0.895, 0.7027], ["O", "2i", 0.1242, 0.6573, 0.4387], ["O", "2i", 0.1419, 0.0901, 0.3301], ["O", "2i", 0.193, 0.0907, 0.6997], ["O", "2i", 0.2573, 0.874, 0.5682], ["O", "2i", 0.3008, 0.4098, 0.1984], ["O", "2i", 0.4021, 0.6736, 0.3307], ["O", "2i", 0.4848, 0.2326, 0.0486], ["N", "2i", 0.3444, 0.3816, 0.0918]], "relaxed_in": "r²SCAN+rVV10", "starting_structure": "a measured one from the Crystallography Open Database"}, "ground_state": {"method": "r²SCAN+rVV10", "program": "our DFT code", "energy_above_hull_meV_per_atom": 378, "magnetic_order": "none"}, "run_times": {"this_property": ["Our DFT code, r²SCAN+rVV10 single point with Bader charges (62 atoms, 75 k-points): 31 s on 16 vCPUs (AMD EPYC)."]}}